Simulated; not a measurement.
{"formula": "Bi2Po2S", "space_group": "R-3m", "property": "refractive index and optical absorption", "method": {"name": "r²SCAN+rVV10 by independent particles, moved to HSE06's gap, without excitons, local fields, phonons or spin–orbit coupling", "program": "dft", "known_error": "In our test on PbTe, whose gap spin–orbit coupling nearly closes, this method falsely made it a solar cell of 28% efficiency."}, "notes": ["Local fields would lower the index and the absorption most for light polarised perpendicular to its layers. In our tests on four layered semiconductors, that index less the one within the layers was 0.2 to 0.6 too high, so a large birefringence may be half the real one, and a small one many times too small or of the wrong sign. If p, d or f levels of Bi and Po form a band edge, spin–orbit coupling mixes them, which can shrink the spread between polarisations.", "The remaining notes are on the crystal's structure and ground state.", "Nearly all the compounds of Po from which the hull is built are copies of like elements' compounds, so a missing competing phase is likelier than usual.", "Without spin–orbit coupling, the gap in r²SCAN+rVV10 of a compound of Pb, Bi or Po can be far wider than the real one, as it is in PbTe and Bi₂Te₃.", "With spin–orbit coupling a gap in r²SCAN+rVV10 is usually too narrow, so it needn't be nearer the real one than the gap without."], "caution": "Some of these results are doubtful; see the notes after them.", "structure": {"cell": {"a": 4.32, "c": 30.636}, "sites": [["Bi", "6c", 0, 0, 0.3886], ["Po", "6c", 0, 0, 0.2174], ["S", "3a", 0, 0, 0]], "relaxed_in": "r²SCAN+rVV10", "starting_structure": "a guess, made by putting other elements into another crystal's structure, with its cell estimated from like compounds, by learned potentials and a fit to DFT's volumes"}, "values": {"refractive_index_at_long_wavelengths": 4.97, "electronic_permittivity": 24.7, "refractive_index_at_589_nm": 6.14, "refractive_index_at_589_nm_by_polarisation": {"across c": 6.27, "along c": 6.06}, "birefringence_at_long_wavelengths": 0.348, "birefringence_at_589_nm": 0.209, "abbe_number": null, "onset_of_direct_absorption_at_1_per_μm_eV": 0.81, "onset_above_band_gap_eV": 0.49, "onset_of_direct_absorption_at_10_per_μm_eV": 1.31, "direct_absorption_at_589_nm_per_μm": 75, "efficiency_of_an_ideal_solar_cell_0.5_μm_thick_by_direct_absorption_percent": 5.0}, "ground_state": {"method": "r²SCAN+rVV10", "program": "dft", "energy_above_hull_meV_per_atom": 0, "magnetic_order": "none"}, "notes_on_the_results": {"notes": ["Spin–orbit coupling takes much of HSE06's gap, so this spectrum, which lacks it, may be far from the real one.", "Every transition is moved up by 0.12 eV, which makes the least direct gap 0.32 eV, as in HSE06. That is also its band gap.", "The transition across r²SCAN+rVV10's least direct gap, at Γ, is allowed: its Kane energy 2|p|²/m is 1.60 eV, as a mean over polarisations (0.00 across c and 4.8 along c).", "Direct absorption that is under 1 per μm, but can still matter in a thick piece, begins at the least direct gap of 0.32 eV.", "Some polarisation reaches 1 per μm at 0.72 eV, and at 0.83 eV all of them do, a spread of 0.11 eV. By axis, it is first reached at 0.83 eV across c and 0.72 eV along c.", "Up to 7 eV, the mean ε₂, smoothed by 0.1 eV, has a peak of 43 at 2.3 eV.", "Light of 589 nm lies above the direct gap, so the index there is the real part of a complex one, which we haven't tested and which can change fast with the wavelength. The mean index doesn't rise from 656 nm to 486, where it is 6.54 and 4.89, so it has no Abbe number.", "Sunlight (AM1.5G) offers 68.6 mA/cm² above the band gap of 0.32 eV, of which a film 500 nm thick on a mirror, with no reflection at its front, absorbs 58.5. With only the radiative loss of a perfect absorber with that gap, a film's efficiency would be 5.0%.", "Spin–orbit coupling, which is left out, leaves little or no band gap, and may move the onsets too. A solar cell's efficiency could be far from this one.", "The onsets share the error of HSE06's gap. In our tests on 27 semiconductors to which it gave under 1 eV, HSE06 missed the measured gap by 0.2 eV on average.", "The remaining notes are on the crystal's structure and ground state.", "Spin–orbit coupling takes the ground state's density of states at the Fermi level from 0.00 to 0.03 per eV per atom."]}, "run_times": {"this_property": ["HSE06 single point with band energies, 4 runs (5 atoms, 100 k-points, bands at 3 k-points): 20 to 44 s each on 16 vCPUs, summing to 2.2 min.", "r²SCAN+rVV10 single point with independent-particle optics, 2 runs (5 atoms, 242 k-points): 24 s (1 k-point for the optics, 8 empty bands) and 17 min (30 empty bands, k·p interpolation between the k-points) on 4 vCPUs (Intel Xeon).", "Together these used 1.7 vCPU-hours."]}}